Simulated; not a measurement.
{"formula": "Sr3P3O10Cl", "space_group": "Pnma", "property": "spin–orbit splittings at the band edges", "method": {"name": "r²SCAN with spin–orbit coupling", "program": "dft", "known_error": "In our tests on 11 semiconductors with no atom heavier than tellurium, r²SCAN's split-off energies were typically 5% under the measured ones (in Carrier and Wei, arXiv:cond-mat/0403409), while its gaps are usually too narrow, and its spin splittings have had only one test against measurement (Sakano et al., arXiv:1205.3005)."}, "notes": ["The bands, and so the gap, were made self-consistent with spin–orbit coupling, with no atom moved.", "The crystal has an inversion, which with time reversal keeps every level twofold, so no band's spins are split.", "The remaining notes are on the crystal's structure and ground state.", "The gap in r²SCAN is typically 20 to 30% too narrow, by our tests."], "structure": {"cell": {"a": 10.613, "b": 10.75, "c": 8.77}, "sites": [["Sr", "4c", 0.236, 0.25, 0.1175], ["Sr", "8d", 0.0031, 0.0331, 0.7652], ["P", "4c", 0.239, 0.25, 0.6884], ["P", "8d", 0.2257, 0.0261, 0.4719], ["O", "4c", 0.1605, 0.25, 0.8304], ["O", "4c", 0.3791, 0.25, 0.7006], ["O", "8d", 0.1276, 0.5719, 0.5112], ["O", "8d", 0.14, 0.0119, 0.007], ["O", "8d", 0.1863, 0.1357, 0.5928], ["O", "8d", 0.2076, 0.0751, 0.3124], ["Cl", "4c", 0.4666, 0.25, 0.3157]], "relaxed_in": "r²SCAN", "starting_structure": "a measured one from the Crystallography Open Database"}, "values": {"r²SCAN_gap_without_the_coupling_eV": 6.1, "r²SCAN_gap_with_the_coupling_eV": 6.1, "valence_top_at": "Γ", "conduction_bottom_at": "Γ", "valence_spin_splitting_meV": 0, "valence_spin_splitting_coefficient_α_eV_Å": 0, "conduction_spin_splitting_meV": 0, "conduction_spin_splitting_coefficient_α_eV_Å": 0}, "ground_state": {"method": "r²SCAN", "program": "dft", "energy_above_hull_meV_per_atom": 1, "magnetic_order": "none"}, "notes_on_the_results": {"notes": ["Without the coupling, neither edge is a threefold level that lies clear of the other bands, so no split-off energy is given."]}, "run_times": {"this_property": ["r²SCAN+SOC single point with band energies (68 atoms, 3×3×3 k-mesh, with a search for the band edges over many further k-points): 98 s on 16 vCPUs (AMD EPYC)."]}}